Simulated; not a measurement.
{"formula": "KFeTi2O6", "space_group": "C2/c", "property": "band gap", "method": {"name": "HSE06, without phonons or spin–orbit coupling", "program": "dft", "known_error": "In our tests on 44 magnetic insulators of 3d metals, HSE06 missed the measured gap, mostly an edge of absorption, by 0.7 eV on average, and was usually too wide."}, "notes": ["Whether the gap is direct is judged in the zone of the magnetic cell, which is twice as large as the crystal's primitive cell and folds its bands.", "Excitations within a partly filled d shell can absorb light far below this gap.", "The remaining notes are on the crystal's structure and ground state.", "r²SCAN+U can choose the wrong magnetic order, or give one to a crystal that really has none."], "structure": {"cell": {"a": 9.259, "b": 11.535, "c": 6.235, "beta": 112.7}, "sites": [["K", "4e", 0, 0.105, 0.25], ["Fe", "4e", 0, 0.7999, 0.25], ["Ti", "8f", 0.142, 0.422, 0.1599], ["O", "8f", 0.0801, 0.2825, 0.0278], ["O", "8f", 0.1174, 0.4605, 0.4444], ["O", "8f", 0.1471, 0.096, 0.7196]], "relaxed_in": "r²SCAN+U (U = 2.5 eV on Fe and 1.4 eV on Ti)", "starting_structure": "a calculated one from the Alexandria database"}, "values": {"band_gap_eV": 4.2, "gap_type": "indirect, but nearly direct", "least_direct_gap_eV": 4.22, "sizes_of_the_largest_moments_within_atomic_spheres_μB": {"Fe": 3.81, "O": 0.13}}, "ground_state": {"method": "r²SCAN+U", "program": "dft", "energy_above_hull_meV_per_atom": 75, "band_gap_eV": 3.19, "magnetic_order": "antiferromagnetic"}, "run_times": {"this_property": ["HSE06 single point with band energies (40 atoms, 12 k-points, bands at 8 k-points, spin-polarised): 2.0 min on 32 vCPUs (Intel Xeon)."]}}